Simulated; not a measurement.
{"formula": "Y3AuC", "space_group": "Pnma", "property": "relaxed structure and formation energy", "method": {"name": "r²SCAN", "program": "our DFT code", "known_error": "On alloys and other crystals with few anions or none in our tests, it missed measured formation enthalpies by 0.05 eV per atom and volumes by 1.5% on average. Its competing phases and elements may have used any of our builds. Put on one zero, their energies agreed within 0.13 meV per atom in nine of ten, but about one magnetic run in fifty ended in another state."}, "notes": ["The values with spin–orbit coupling rest on a further run, with no atom moved and the spins started along c. All the others leave it out. In our tests on six compounds, our DFT code and VASP differed by 0.01 eV per atom on average in the coupling's effect on the formation energy.", "The hull is built from a list of measured and predicted phases of these elements, in the same method. Most of those were relaxed by a learned potential and then loosely by DFT, which in a few left the potential's cell as it was.", "In our tests the cohesive energies of 22 transition metals missed by 0.4 eV per atom on average, and a compound carries its elements' errors in proportion.", "The states at the Fermi level are averaged over about 0.1 eV.", "A label such as Y1 counts that element's sites, in the structure's order.", "The formation energy is relative to hcp Y (ferromagnetic in r²SCAN, unlike the real metal; the moments lower that metal by about 40 meV per Y atom), fcc Au and graphite.", "r²SCAN can give a metal moments that are too large, or that the real one lacks, and can choose the wrong order."], "caution": "Some of these results are doubtful; see the notes after them.", "values": {"formation_energy_eV_per_atom": -0.616, "energy_above_hull_meV_per_atom": 21, "cohesive_energy_eV_per_atom": 5.3, "band_gap_eV": 0.0, "states_at_fermi_level_per_eV_per_atom": 0.75, "unenhanced_sommerfeld_coefficient_mJ_per_K2_per_mol_of_atoms": 1.78, "density_g_per_cm3": 6.93, "volume_Å3_per_atom": 22.78, "magnetic_order": "ferromagnetic", "kind_of_order_is_decided_in_this_method": false, "net_moment_μB_per_formula_unit": 0.92, "formation_energy_with_spin_orbit_eV_per_atom": -0.632, "band_gap_with_spin_orbit_eV": 0.0, "states_at_fermi_level_with_spin_orbit_per_eV_per_atom": 0.78, "dimensions_of_bonding": 3, "is_polar": false, "nearest_neighbours_Å": {"Y–C": 2.4, "Y–Au": 2.98}, "neighbours": {"Y1": "3 C (2 at 2.50 and 1 at 2.52 Å), 1 Au at 3.03 Å and 9 Y at 3.39 to 3.68 Å", "Y2": "2 C at 2.51 Å (94° apart), 2 Au at 2.98 Å and 7 Y at 3.40 to 3.68 Å", "Y3": "1 C at 2.40 Å, 4 Au (2 at 3.10 and 2 at 3.15 Å) and 6 Y (2 at 3.53, 2 at 3.63 and 2 at 3.68 Å)", "Au": "7 Y at 2.98 to 3.15 Å", "C": "6 Y at 2.40 to 2.52 Å [CY₆ octahedron, angles 85 to 95°]"}, "shortest_distances_of_other_pairs_Å": {"Au–Au": 3.68}, "lowest_mixture_of_other_formulas": [{"formula": "Y2C", "space_group": "R-3m", "share_of_atoms": 0.6, "formation_energy_eV_per_atom": -0.418, "structure_is_from": "the Materials Project"}, {"formula": "YAu", "space_group": "Cmcm", "share_of_atoms": 0.4, "formation_energy_eV_per_atom": -0.957, "structure_is_from": "the Materials Project"}], "energy_above_that_mixture_meV_per_atom": 18}, "structure": {"cell": {"a": 8.877, "b": 3.678, "c": 13.958}, "sites": [["Y", "4c", 0.0012, 0.25, 0.1019], ["Y", "4c", 0.1813, 0.25, 0.5317], ["Y", "4c", 0.3076, 0.25, 0.8079], ["Au", "4c", 0.4114, 0.25, 0.1887], ["C", "4c", 0.1676, 0.25, 0.9552]], "relaxed_in": "r²SCAN", "before_relaxation": {"source": "a calculated one from the Alexandria database", "space_group": "Pnma", "cell": {"a": 8.725, "b": 3.659, "c": 14.338}, "sites": [["Y", "4c", 0.0035, 0.25, 0.1012], ["Y", "4c", 0.1776, 0.25, 0.5283], ["Y", "4c", 0.3093, 0.25, 0.8094], ["Au", "4c", 0.4037, 0.25, 0.1882], ["C", "4c", 0.1629, 0.25, 0.9539]]}}, "notes_on_the_results": {"notes": ["DFT reaches this structure both by itself and after a learned potential has taken the relaxation's first steps. No distortion of lower symmetry was looked for, except any that an order of spins or orbitals brings, so the crystal may be unstable against one.", "A rougher run with slight opposed spins ended close enough in energy to parallel spins that those may not be the lowest, so the kind of order isn't decided.", "Through its 3 C, Y1 shares edges with 3 Y, and corners with 9 Y (Y–C–Y 88 to 175°). Through its 2 C, Y2 shares an edge with 1 Y, and corners with 8 Y (Y–C–Y 88 to 173°). Through its 1 C, Y3 shares corners with 5 Y (Y–C–Y 92 to 175°). That count leaves out Au.", "The crystal lies 21 meV per atom above another structure of this formula, one built by analogy with a form of Sc₃AuC, in space group Pnma too but with its atoms arranged differently. That structure has a formation energy of −0.637 eV per atom and 22.6 Å³ per atom, and is listed with 20 atoms in its primitive cell. On its own mesh of k-points, that structure's gap is zero in r²SCAN."]}, "run_times": {"relaxation_and_ground_state": ["The learned potential PET-MAD, first guess at the structure, which DFT may not use (20 atoms): 9 s on 4 vCPUs (AMD EPYC).", "Our DFT code, r²SCAN single point, 3 runs (20 atoms): from 8 s (72 k-points, light settings) to 28 s (20 k-points, spin-polarised) on 4 vCPUs (AMD EPYC), summing to 56 s.", "Our DFT code, r²SCAN single point, 11 runs: from 20 s to 2.1 min (both of those: 20 atoms, 72 k-points, spin-polarised, light settings) on 16 vCPUs (Intel Xeon), summing to 10 min.", "Our DFT code, r²SCAN relaxation, 4 runs (20 atoms): from 34 s (84 k-points, 5 steps) to 84 s (84 k-points, spin-polarised, 6 steps) on 16 vCPUs (Intel Xeon), summing to 4.1 min.", "Our DFT code, r²SCAN single point with band energies (20 atoms, 198 k-points, bands at 120 k-points, spin-polarised): 2.0 min on 16 vCPUs (Intel Xeon).", "Our DFT code, r²SCAN single point with density of states (20 atoms, 48 k-points, 384-point k-mesh for the density of states, spin-polarised): 33 s on 16 vCPUs (AMD EPYC).", "Our DFT code, r²SCAN+SOC single point with density of states (20 atoms, 48 k-points, 384-point k-mesh for the density of states): 3.1 min on 16 vCPUs (Intel Xeon).", "Together these used 5.4 vCPU-hours."]}}